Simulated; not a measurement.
{"formula": "La6CoRhIn2", "space_group": "P-1", "property": "Bader charges", "method": {"name": "r²SCAN, with Bader's analysis of the density", "program": "our DFT code", "known_error": "In our tests on over 100 crystals, our DFT code's and VASP's mean charges of an element differed by 0.01 e in the median, and by about 0.3 e at most, in perchlorates, where our DFT code's match a calculation with all the electrons."}, "notes": ["Sites are numbered by element in the order of the structure's list, and are given only where an element's atoms differ by 0.05 e or more.", "A Bader charge is not an oxidation state: in a salt it's usually smaller, and in an alloy it also counts how the atoms share the space.", "Our own script averages the atoms' charges, and gives any maximum of the density on a bond between two like atoms of a non-metal or metalloid to those atoms.", "Electrons between the atoms, as in an electride, count as an atom's unless the density has a maximum there.", "The remaining notes are on the crystal's structure and ground state.", "r²SCAN puts the magnetic metals Cr, Fe and Co too low in energy beside many of their compounds, so one that has been made can seem unstable, most of all where that element is among its competing phases."], "values": {"mean_charges_e": {"La": 1.12, "Co": -1.42, "Rh": -1.57, "In": -1.87}, "charges_of_unlike_sites_e": {"La1": 1.08, "La2": 1.19, "La3": 1.1}, "mean_basin_volumes_Å3": {"La": 27.5, "Co": 21.3, "Rh": 27.2, "In": 51.1}}, "structure": {"cell": {"a": 7.528, "b": 7.574, "c": 7.681, "alpha": 120.26, "beta": 118.6, "gamma": 89.76}, "sites": [["La", "2i", 0.1858, 0.7036, 0.9415], ["La", "2i", 0.2523, 0.197, 0.504], ["La", "2i", 0.2938, 0.241, 0.0533], ["Co", "1a", 0, 0, 0], ["Rh", "1e", 0.5, 0.5, 0], ["In", "2i", 0.2514, 0.746, 0.5038]], "relaxed_in": "r²SCAN", "starting_structure": "a calculated one from the Alexandria database"}, "ground_state": {"method": "r²SCAN", "program": "our DFT code", "energy_above_hull_meV_per_atom": 65, "magnetic_order": "none"}, "run_times": {"this_property": ["Our DFT code, r²SCAN single point with Bader charges (10 atoms, 7×7×7 k-mesh): 38 s on 16 vCPUs (AMD EPYC)."]}}